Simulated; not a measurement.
{"formula": "Zr2NiZn16", "space_group": "R3m", "property": "optical response and colour of a metal", "method": {"name": "r²SCAN", "program": "dft", "known_error": "In our tests on 21 metals, its reflectance near 633 nm missed the measured one by 4 percentage points in the median, but by 19 to 28 in copper, TiN and AuAl₂, and in an earlier test by 38 in VN."}, "notes": ["The spectrum is that of independent particles, without local fields or spin–orbit coupling. The free electrons' damping isn't calculated, but taken as 0.1 eV. The transitions between bands are smeared by 0.1 eV, and their lifetimes, which would smooth peaks and dips, are left out.", "A reflectance is a flat surface's at normal incidence, and the colour is that of its mirror reflection in daylight. They and ε are means over polarisations. The film is free-standing and has that mean ε, and the sunlight is AM1.5G. The sphere is far smaller than the wavelength, and a value for a range is a mean over photon energy. The dip is the lowest clear local minimum from 390 to 750 nm, and its place is only rough.", "The lowest plasmon is taken as the first energy at which ε₁ rises through zero with an ε₂ under 2, or under 5 if that zero is sharp. The strongest peak of energy loss can lie far higher. Over 8 eV ε₁ often grazes zero, so the plasmon can be many eV wide, and another zero could have counted. Its energy hasn't been tested against measurement."], "values": {"unscreened_plasma_energy_of_free_electrons_eV": 3.7, "polarisation_of_plasmon_and_onset": "none, as they are those of the mean ε", "lowest_plasmon_eV": 13.49, "interband_onset_eV": null, "reflectance_percent": {"450 nm": 51, "550 nm": 49, "633 nm": 54, "650 nm": 54}, "permittivity_at_633_nm": {"ε1": 1.6, "ε2": 22}, "dip_in_reflectance": {"wavelength_nm": 530, "reflectance_percent": 49}, "interband_ε2": {"0.5 eV": 81, "0.75 eV": 57, "1 eV": 35, "1.25 eV": 26, "1.5 eV": 24, "2 eV": 21, "3 eV": 23, "5 eV": 8.7}, "colour_CIELAB": {"L*": 76, "a*": 3, "b*": 0, "C*": 3}, "sunlight_absorbed_by_an_opaque_piece_percent": 42, "daylight_through_a_10_nm_film_percent": 23, "width_of_hyperbolic_range_eV": 0.0, "absorption_of_a_small_sphere_in_water_um2_per_um3": {"400 to 700 nm": 11, "700 to 1350 nm": 5.3}, "mean_interband_ε2_from_800_to_2500_nm": 41}, "structure": {"cell": {"a": 8.65, "c": 12.718}, "sites": [["Zr", "3a", 0, 0, 0], ["Zr", "3a", 0, 0, 0.3366], ["Ni", "3a", 0, 0, 0.5625], ["Zn", "3a", 0, 0, 0.7631], ["Zn", "9b", 0.1626, 0.8374, 0.498], ["Zn", "9b", 0.1641, 0.8359, 0.1486], ["Zn", "9b", 0.173, 0.827, 0.8483], ["Zn", "18c", 0.0387, 0.3718, 0.3306]], "relaxed_in": "r²SCAN", "starting_structure": "a calculated one from the Alexandria database"}, "ground_state": {"method": "r²SCAN", "program": "dft", "energy_above_hull_meV_per_atom": 32, "magnetic_order": "none"}, "notes_on_the_results": {"notes": ["The mean ε₁ first rises through zero at 1.40 eV, but with an ε₂ of 25 that is too damped to count as a plasmon. The lowest zero that is sharp, or has little loss, is the plasmon at 13.49 eV.", "Up to 8 eV, the mean ε₂ of the transitions between bands has a local peak of 25 at 3.2 eV. It is already over 1 at 0.3 eV, the lowest energy that is looked at, so no onset is given. A clear window, in which it stays under 1 just above the plasmon, is looked for only where the plasmon lies under 5 eV.", "The absorption of a small sphere of it in water has no strong, clear peak between 0.5 and 5 eV, but rises to 43 μm² per μm³ by 5 eV. The sphere's plasmon needs ε₁ near −3.5 and a small ε₂.", "From 3.15 eV to 3.29 eV, ε₁ is negative for one polarisation and positive for another, and that is the widest of several such stretches. But to count as hyperbolic it has to be larger in size than ε₂ in both, and no such range is 0.05 eV wide. Within that stretch it comes nearest at 3.22 eV, where ε is 1.5 + 24i across c and −1.6 + 27i along c."]}, "run_times": {"this_property": ["r²SCAN single point with independent-particle optics (19 atoms, 200 k-points, 218 bands, k·p interpolation between the k-points): 5.5 min on 4 vCPUs (Intel Xeon)."]}}